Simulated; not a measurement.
{"formula": "MgInGaF6", "space_group": "P312", "property": "electronic permittivity and Born charges", "method": {"name": "HSE06 perturbation theory, with the ions held, on the structure from r²SCAN", "program": "dft", "known_error": "In our tests of HSE06 on 19 crystals without moments, the electronic permittivity was typically 2% from the measured one, and at worst 35% too low."}, "notes": ["The indices and the reflectance, at normal incidence, hold well below the gap and above the vibrations, and the polarisability is by Clausius and Mossotti's relation. A single permittivity is a mean over directions, and the single index and the reflectance follow from the mean electronic permittivity. The principal indices are listed lowest first, and the birefringence is their spread.", "Tensors have x along a and y in the plane of a and b, and a Born tensor is that of the atom at its site's listed position, with a row for each direction of the field.", "The structure's stability wasn't tested in HSE06.", "The remaining notes are on the crystal's structure and ground state.", "The gap of a halide in r²SCAN is typically 25 to 35% too narrow, by our tests."], "values": {"electronic_permittivity": 2.34, "refractive_index": 1.53, "principal_refractive_indices": [1.527, 1.527, 1.537], "birefringence": 0.01, "reflectance_below_the_gap": 0.044, "electronic_polarisability_Å3_per_formula_unit": 10.4, "electronic_permittivity_tensor": [[2.33, 0, 0], [0, 2.33, 0], [0, 0, 2.36]], "born_charges_e": [{"site": "Mg", "mean": 2.07, "tensor": [[2.17, 0, 0], [0, 2.17, 0], [0, 0, 1.87]]}, {"site": "In", "mean": 1.68, "tensor": [[1.41, 0, 0], [0, 1.41, 0], [0, 0, 2.23]]}, {"site": "Ga", "mean": 3.09, "tensor": [[3.09, 0, 0], [0, 3.09, 0], [0, 0, 3.08]]}, {"site": "F", "mean": -1.14, "tensor": [[-1.02, -0.03, 0.12], [-0.09, -1.2, -0.45], [0.06, -0.43, -1.2]]}]}, "structure": {"cell": {"a": 5.213, "c": 5.99}, "sites": [["Mg", "1a", 0, 0, 0], ["In", "1d", "1/3", "2/3", 0.5], ["Ga", "1e", "2/3", "1/3", 0], ["F", "6l", 0.3464, 0.0515, 0.823]], "relaxed_in": "r²SCAN", "starting_structure": "a calculated one from the Alexandria database"}, "ground_state": {"method": "r²SCAN", "program": "dft", "energy_above_hull_meV_per_atom": 34, "magnetic_order": "none"}, "run_times": {"this_property": ["HSE06 single point (9 atoms, 3×3×3 k-mesh): 7 s on 16 vCPUs (AMD EPYC).", "HSE06 DFPT permittivity and Born charges with their ground state (9 atoms, 3×3×3 k-mesh, further k-points of its own for the field's response): 19 s on 16 vCPUs (AMD EPYC).", "Together these used 6.9 vCPU-minutes."]}}